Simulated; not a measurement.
{"formula": "BaZnSnS4", "space_group": "Fdd2", "property": "point defect", "of": {"defect": "S vacancy", "site": ["S", "16b", 0.1263, 0.4569, 0.8791]}, "method": {"name": "DD-RSH-CAM supercell at one k-point, with the atoms held where r²SCAN+rVV10 left them after a search in PBEsol, and corrected for its size", "program": "VASP 6.6.1, with our DFT code for the band gap and the permittivities, and pydefect 0.10.1 for the correction", "known_error": "Seven anion vacancies' levels were 0.2 eV from measured ones on average."}, "notes": ["Only the nearest neighbours are listed, so longer bonds may be left out.", "The remaining notes are on the crystal's structure and ground state.", "The gap in r²SCAN+rVV10 is typically 20 to 30% too narrow, by our tests."], "caution": "Some of these results are doubtful; see the notes after them.", "values": {"host_band_gap_eV": 4.17, "stable_charges": [2, 1, 0], "further_charges_may_be_stable": true, "transition_levels": [{"charges": "+2/+1", "above_valence_band_eV": 1.48, "below_conduction_band_eV": 2.69}, {"charges": "+1/0", "above_valence_band_eV": 1.48, "below_conduction_band_eV": 2.69}]}, "structure": {"cell": {"a": 21.391, "b": 21.868, "c": 12.689}, "sites": [["Ba", "8a", 0, 0, 0.0034], ["Ba", "8a", 0, 0, 0.5], ["Ba", "16b", 0.001, 0.2482, 0.0019], ["Zn", "16b", 0.0723, 0.1253, 0.2143], ["Zn", "16b", 0.1115, 0.1246, 0.7501], ["Sn", "16b", 0.0701, 0.375, 0.2917], ["Sn", "16b", 0.1132, 0.3757, 0.752], ["S", "16b", 0.0277, 0.3759, 0.6327], ["S", "16b", 0.0327, 0.124, 0.8718], ["S", "16b", 0.0457, 0.1261, 0.3886], ["S", "16b", 0.0482, 0.3742, 0.1083], ["S", "16b", 0.1248, 0.4573, 0.3776], ["S", "16b", 0.1263, 0.4569, 0.8791], ["S", "16b", 0.125, 0.0431, 0.1294], ["S", "16b", 0.1245, 0.0432, 0.6266]], "relaxed_in": "r²SCAN+rVV10", "starting_structure": "a measured one from the Crystallography Open Database"}, "ground_state": {"method": "r²SCAN+rVV10", "program": "our DFT code", "energy_above_hull_meV_per_atom": 10, "magnetic_order": "none"}, "notes_on_the_results": {"notes": ["Charges from +2 to 0 were calculated, in a supercell of 56 atoms whose images lie 12.4 Å apart. There, at one mean-value k-point, away from Γ, VASP relaxed nine defect structures with PBEsol, and then, with r²SCAN+rVV10, the best at each charge that the defect held. A relaxation stops, often at its first step in the second functional, once it is predicted to gain under 4 meV more in the first or 8 meV in the second, and that gain is counted. One that runs out of steps may have up to 50 meV left. The size correction (after Kumagai and Oba) uses a static permittivity of 7.5 to 9.1 by axis. Of three sites it is on the one that is lowest at a charge of +2, by 0.37 and 0.42 eV in PBEsol. Its other charges were started only there, and on another site its levels may differ. Of the eight sites that S has, only three were calculated.", "VASP then ran DD-RSH-CAM on three of the defect's structures and on the perfect cell, with the atoms held. Those are the states that were stable in r²SCAN or might become so, and the hybrid hasn't tested any other charge. The valence-band top is the perfect cell's highest level, moved by r²SCAN's step from its k-point to the true top, and the gap of 4.2 eV is DD-RSH-CAM's by our DFT code. These values leave out spin–orbit coupling, which narrows the ground state's gap by 0.02 eV. DD-RSH-CAM's share of exact exchange falls from 100% at short range to 20% at long range, which is the inverse of the crystal's electronic permittivity, and is half way between at 0.4 Å.", "As the Fermi level rises through the gap, the defect's charge seems to go from +2 to +1, then 0. (+2/+1) lies 1.48 eV above the valence-band top and 2.69 eV below the conduction-band bottom. (+1/0) lies 1.48 eV above the valence-band top and 2.69 eV below the conduction-band bottom. No negative state was found to be stable in the gap.", "Counting from the valence-band top, the study from r²SCAN+rVV10's energies, in HSE06's gap of 3.4 eV, has (+2/+1) at 0.89 eV; (+1/0) at 0.93 eV. That puts (+2/+1) 2.52 eV and (+1/0) 2.48 eV below HSE06's conduction-band bottom.", "At a charge of +2, one Sn atom nearby moves 1.2 Å away from the site, and then has 4 S at 2.31 to 2.65 Å. At a charge of +1, with one unpaired electron and 45% of the atoms' spin on one Sn, one Zn atom nearby moves 1.0 Å away from the site, and then has 3 S at 2.22 to 2.30 Å. At a charge of 0, its nearest Zn (at first 2.38 Å away) moves about 0.9 Å outwards, and its nearest Sn (at first 2.42 Å away) moves about 0.55 Å inwards.", "No run was made at a negative charge, since the search stops where PBEsol shows no level of the defect's own for more electrons, so such a state isn't ruled out.", "The study in r²SCAN has these doubts, which the hybrid hasn't tested. A separate search, for the crystal's doping limits, found this defect lower, with a formation energy at the valence-band top of 6.82 eV at a charge of −2, though perhaps on another site. So a stable charge or a level may be missing or wrong here.", "The charge +1 is stable by only 0.01 eV, which is within this method's error, so it may not be stable at all."]}, "run_times": {"this_property": ["Our DFT code, r²SCAN DFPT permittivity and Born charges with their ground state (56 atoms, 16 k-points, further k-points of its own for the field's response): 2.2 min on 16 vCPUs (Intel Xeon).", "Our DFT code, RPA@r²SCAN dielectric matrix at one q-point with its ground state (56 atoms, 1 k-point, 6,190 empty bands, 100 eV screening cutoff): 16 min on 16 vCPUs (Intel Xeon).", "Our DFT code, DD-RSH-CAM single point (56 atoms, 4 k-points): 8.8 min on 32 vCPUs (Intel Xeon).", "Our DFT code, r²SCAN single point, 2 runs (56 atoms): 15 s (2×2×2 k-mesh) and 43 s (3×3×3 k-mesh) on 16 vCPUs (AMD EPYC).", "Our DFT code, r²SCAN single point with band energies, 2 runs (56 atoms, 2×2×2 k-mesh): 27 s (bands at 4 k-points) and 60 s (bands at 35 k-points) on 16 vCPUs (AMD EPYC).", "Our DFT code, HSE06 single point with band energies (56 atoms, 4 k-points, bands at 1 k-point): 11 min on 32 vCPUs (Intel Xeon).", "Our DFT code, r²SCAN single point with band energies (56 atoms, 3×3×3 k-mesh, bands at 4 k-points): 83 s on 16 vCPUs (Intel Xeon).", "Our DFT code, r²SCAN DFPT Γ-point phonons, permittivity and Born charges with their ground state (56 atoms, 16 k-points, further k-points of its own for the field's response): 20 min on 16 vCPUs (Intel Xeon).", "pydefect, finite-size charge corrections, 10 runs: 2 to 3 s each on 4 vCPUs, summing to 21 s.", "Its runs, timed or not, include those on the perfect crystal, and the semilocal search for the defect's structures."]}}